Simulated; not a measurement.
{"formula": "BaNiC2", "space_group": "Amm2", "property": "Raman spectrum", "method": {"name": "harmonic modes at Γ, from force constants, Born charges and Raman tensors by perturbation theory in r²SCAN, with Placzek's formula for a powder's areas at 532 nm and 300 K, off resonance", "program": "The DFT code, with our own scripts for the modes, their symmetries and their areas", "known_error": "In our tests on 40 insulators, half of 110 measured Raman lines were met within 1.4%, and nine in ten within 7%."}, "notes": ["Strongest means of largest area. Widths aren't calculated, and a narrow line may stand taller.", "Only a few kinds of bond are examined in naming a mode's motion, so it may also stretch others.", "Polar modes are given at their transverse frequencies, with only the Raman area that is scattered within about 15 cm⁻¹ of those. Their longitudinal and oblique waves scatter at other frequencies, and are left out of the lines, the total and the shares.", "Stability away from Γ wasn't calculated.", "The remaining notes are on the crystal's structure and ground state.", "In an intermetallic compound, boride, carbide or silicide of a transition metal, the gap in r²SCAN can be too wide as well as too narrow."], "caution": "Some of these results are doubtful; see the notes after them.", "structure": {"cell": {"a": 4.395, "b": 4.628, "c": 6.192}, "sites": [["Ba", "2a", 0, 0, 0], ["Ni", "2b", 0.5, 0, 0.3761], ["C", "4e", 0.5, 0.1431, 0.6822]], "relaxed_in": "r²SCAN", "starting_structure": "a calculated one from the Alexandria database"}, "values": {"lines_allowed_by_symmetry": 9, "strongest_line_cm-1": null, "strongest_line_percent_of_area": null, "strongest_line_efficiency_1e-9_per_cm_per_sr": null, "total_efficiency_1e-9_per_cm_per_sr": null, "lines": [{"frequency_cm-1": 129, "symmetry": "A1", "area_percent_of_strongest": null, "kinetic_energy_and_motion": "Ni 51%, Ba 37%"}, {"frequency_cm-1": 133, "symmetry": "B2", "area_percent_of_strongest": null, "kinetic_energy_and_motion": "Ni 49%, Ba 37%"}, {"frequency_cm-1": 146, "symmetry": "B1", "area_percent_of_strongest": null, "kinetic_energy_and_motion": "Ni 56%, Ba 36%"}, {"frequency_cm-1": 379, "symmetry": "B1", "area_percent_of_strongest": null, "kinetic_energy_and_motion": "C 82%, Ni 17%; shifts C₂ groups"}, {"frequency_cm-1": 409, "symmetry": "B2", "area_percent_of_strongest": null, "kinetic_energy_and_motion": "C 76%, Ni 24%; shifts C₂ groups"}, {"frequency_cm-1": 423, "symmetry": "A1", "area_percent_of_strongest": null, "kinetic_energy_and_motion": "C 77%, Ni 22%; shifts C₂ groups"}, {"frequency_cm-1": 438, "symmetry": "A2", "area_percent_of_strongest": null, "kinetic_energy_and_motion": "C 100%; turns C₂ groups"}, {"frequency_cm-1": 531, "symmetry": "B2", "area_percent_of_strongest": null, "kinetic_energy_and_motion": "C 100%; turns C₂ groups"}, {"frequency_cm-1": 1526, "symmetry": "A1", "area_percent_of_strongest": null, "kinetic_energy_and_motion": "C 100%; stretches C–C"}], "optical_modes_by_where_symmetry_allows_them": {"Raman": "A2", "Raman and infrared": "3A1 + 2B1 + 3B2"}, "mean_electronic_permittivity": 11.42}, "ground_state": {"method": "r²SCAN", "program": "dft", "energy_above_hull_meV_per_atom": 51, "magnetic_order": "none"}, "notes_on_the_results": {"notes": ["In r²SCAN the least direct gap is only 0.50 eV, under our limit of 0.7 eV, below which a response of third order depends strongly on the gap, and may not be converged. So the lines' areas are unsettled, and nothing that rests on them counts as a value.", "By the unsettled areas, the line of largest area, at 1526 cm⁻¹ and of symmetry A1, has an efficiency of 17185 × 10⁻⁹ per cm and steradian, and 43% of the area of all the transverse lines. Together, they have 39675 × 10⁻⁹ per cm and steradian.", "The line at 423 cm⁻¹ is 71% as strong as the strongest, so the calculation's error could make them change places.", "In the vibration at 1526 cm⁻¹, with the largest move of an atom taken as 0.1 Å, the first-order changes of length include +0.20 Å for C–C (1.32 Å long), −0.08 to +0.04 Å for Ni–C (2.01 to 2.04 Å long, and changing most at 2.04) and −0.05 to +0.02 Å for Ba–C (2.97 to 3.02 Å long, and changing most at 2.97).", "With a least direct gap of only 0.50 eV in r²SCAN, the Raman strengths are rough, and in our test a gap of 1.2 eV gave ZnO the wrong strongest line. They grow fast as a gap narrows, so any error in the gap shows in them, and a laser of 2.33 eV that is near the real gap, or above it, gives other strengths, by resonance.", "The remaining notes are on the crystal's structure and ground state.", "Another structure of this formula, one from our own calculations in space group P4/nmm, lies 22 meV per atom below the crystal."]}, "run_times": {"this_property": ["r²SCAN DFPT Γ-point phonons, permittivity and Born charges with their ground state (4 atoms, 576 k-points, 2,352-point k-mesh for the density and further k-points of its own for the field's response): 40 s on 16 vCPUs (AMD EPYC).", "r²SCAN DFPT Raman tensors and χ⁽²⁾ with their ground state (4 atoms, 6×6×6 k-mesh, 3,584-point k-mesh for the density and further k-points of its own for the field's response): 3.0 min on 16 vCPUs (AMD EPYC).", "Together these used 58 vCPU-minutes."]}}